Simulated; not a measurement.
{"formula": "CsLiBaBr4", "space_group": "P2_1/m", "property": "effective masses", "method": {"name": "r²SCAN+rVV10 without spin–orbit coupling or phonons, as the bare bands' conductivity masses, averaged over each edge's carriers at 300 K", "program": "The DFT code and BoltzTraP2 26.3.1", "known_error": "In our tests against HSE06 with spin–orbit coupling, r²SCAN's mean masses were 8% off for the electrons of 12 semiconductors and 13% off for the holes of nine, which were mostly too light."}, "notes": ["A carrier's mass is the harmonic mean over directions.", "The distance to the next band is the least at one k-point, among the states within 0.1 eV of the edge.", "Coordinates of k are in the reciprocal axes of the conventional cell.", "The remaining notes are on the crystal's structure and ground state.", "The gap of a halide in r²SCAN+rVV10 is typically 25 to 35% too narrow, by our tests."], "caution": "Some of these results are doubtful; see the notes after them.", "values": {"electron_mass_mₑ": 0.78, "electron_masses_by_direction_mₑ": {"along b": 0.59, "at 11° from c": 0.74, "at 11° from the normal to the bc plane": 1.2}, "electron_density_of_states_mass_mₑ": 0.99, "effective_density_of_conduction_states_at_300_K_per_cm3": 2.5e+19, "conduction_bottom_at": "Γ", "distance_to_the_next_conduction_band_eV": 0.55, "hole_mass_mₑ": 1.3, "hole_masses_by_direction_mₑ": {"along b": 0.47, "at 20° from a": 14, "along [101]": 19}, "hole_density_of_states_mass_mₑ": 3.1, "effective_density_of_valence_states_at_300_K_per_cm3": 1.4e+20, "valence_top_at": "Γ", "distance_to_the_next_valence_band_eV": 0.05}, "structure": {"cell": {"a": 7.055, "b": 7.375, "c": 9.931, "beta": 110.94}, "sites": [["Cs", "2e", 0.2262, 0.25, 0.4307], ["Li", "2e", 0.6994, 0.25, 0.8008], ["Ba", "2e", 0.2747, 0.25, 0.9508], ["Br", "2e", 0.8976, 0.25, 0.6446], ["Br", "2e", 0.898, 0.25, 0.0634], ["Br", "4f", 0.467, 0.5078, 0.7663]], "relaxed_in": "r²SCAN+rVV10", "starting_structure": "a calculated one from the Alexandria database"}, "ground_state": {"method": "r²SCAN+rVV10", "program": "dft", "energy_above_hull_meV_per_atom": 24, "magnetic_order": "none"}, "notes_on_the_results": {"notes": ["With spin–orbit coupling the conduction bottom is at the zone-boundary point k = (0.5, 0, 0), so the electrons' masses may differ from these."]}, "run_times": {"this_property": ["r²SCAN+rVV10 single point with band energies, 6 runs (14 atoms, 24 k-points): from 8 s (bands at 40 k-points) to 39 s (bands at 320 k-points) on 16 vCPUs, summing to 1.9 min.", "BoltzTraP2, band interpolation and Boltzmann transport (14 atoms, 5 bands, 604 irreducible k-points): 17 s on 4 vCPUs (AMD EPYC).", "Together these used 32 vCPU-minutes."]}}